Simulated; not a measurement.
{"formula": "Ba(BF4)(PF6)", "space_group": "P-62m", "property": "elastic stiffness", "method": {"name": "r²SCAN, from the stresses under small strains with the atoms relaxed, at 0 K", "program": "dft", "known_error": "In our tests of r²SCAN on semiconductors and insulators without moments, the bulk modulus was typically 6% from the measured one (167 crystals), and the shear modulus 4%, mostly too high (57)."}, "notes": ["The remaining notes are on the crystal's structure and ground state.", "The gap of a halide in r²SCAN is typically 25 to 35% too narrow, by our tests."], "caution": "Some of these results are doubtful; see the notes after them.", "values": {"bulk_modulus_GPa": null, "shear_modulus_GPa": null, "young_modulus_GPa": null, "poisson_ratio": null, "elastically_stable": null, "elastic_constants_GPa": null, "density_g_per_cm3": 3.18}, "structure": {"cell": {"a": 10.407, "c": 6.171}, "sites": [["Ba", "1a", 0, 0, 0], ["Ba", "2d", "1/3", "2/3", 0.5], ["B", "3g", 0.2486, 0, 0.5], ["P", "3f", 0.5623, 0, 0], ["F", "3f", 0.4098, 0, 0], ["F", "3f", 0.7174, 0, 0], ["F", "6i", 0.1717, 0, 0.3148], ["F", "6k", 0.1264, 0.39, 0.5], ["F", "12l", 0.1276, 0.6276, 0.1861]], "relaxed_in": "r²SCAN", "starting_structure": "a calculated one from the Materials Project"}, "ground_state": {"method": "r²SCAN", "program": "dft", "energy_above_hull_meV_per_atom": 0, "magnetic_order": "none"}, "notes_on_the_results": {"notes": ["A strain of about 1% moves atoms by up to 0.31 Å, too far for the stresses to be taken as linear in it, so there are no reliable elastic constants. The crystal is very soft along that motion, or unstable. Atoms of the site F5, counting that element's sites in the structure's order, move furthest, one of them roughly along [101], under the strain ε₁ = −0.3%, ε₂ = −0.8%, ε₄ = −0.8%, ε₅ = +1.3%, ε₆ = −0.9% (x along a and y in the plane of a and b).", "A linear fit to the stresses all the same gives, in GPa, C₁₁ = 30.2, C₁₂ = 5.4, C₁₃ = 27.7, C₃₃ = 53.4, C₄₄ = 15.4 (atoms relaxed under strains of about 1%, x along a and y in the plane of a and b). Hill's mean of those gives a bulk modulus of 18.8 GPa and a shear modulus of 9.6 GPa. These numbers may be far off, and don't count as results."]}, "run_times": {"this_property": ["r²SCAN relaxation in a fixed cell for the elastic constants, 4 runs (39 atoms, 45 k-points): from 35 s (4 steps) to 2.3 min (9 steps) on 16 vCPUs (AMD EPYC), summing to 5.7 min."]}}